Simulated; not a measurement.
{"formula": "PrLuO3", "space_group": "Pnma", "property": "phonon spectrum", "method": {"name": "harmonic phonons by finite displacements in r²SCAN", "program": "Our DFT code for the forces and phonopy 4.13 for the interpolation, with our own scripts for the force constants and sums", "known_error": "In our tests of r²SCAN on insulators without moments, the highest optical frequency at Γ, without any longitudinal shift, was typically 1.3% from the measured one (91 crystals) and the entropy at 298 K 1.2% (62), with nine in ten within about 6 and 4%, but one soft polar mode was 30% too low."}, "notes": ["The force constants are from frozen waves at 8 distinct wavevectors, on a superlattice that is at least 11 Å across.", "The LO–TO splitting is from Born charges and ε∞ found by perturbation theory in our DFT code with r²SCAN.", "The sums over the modes are given whether or not the crystal survives to each temperature, and leave out anharmonicity and thermal expansion.", "The sums also lack the part of the 4f electrons that are held in the core.", "An instability between the calculated wavevectors could be missed, as could a weak one to a uniform strain.", "The Debye temperature is that of a Debye spectrum with the same mean frequency, and can lie far from the usual one, which rests on the sound waves.", "The dispersion's lines are in the reciprocal axes of the conventional cell, and run from Γ up to the wave that doubles the primitive cell. A point with * is interpolated, which is least sure for the lowest branches, and can make a real mode imaginary. At ζ = 0 the longitudinal modes have their shift for that direction.", "Wavevectors q are in the reciprocal axes of the conventional cell.", "Our tests of these vibrations against measurement had no crystal with a partly filled 4f shell in the core.", "The remaining notes are on the crystal's structure and ground state.", "Pr is calculated as trivalent, with its 4f electrons held in the core, so their moment and levels are left out. Its PAW file is pslibrary's, regenerated with an added f projector that was set by agreement with VASP.", "Pr's filled 4f level can really lie above the anions' bands, and narrow the gap greatly.", "The gap in r²SCAN is usually too narrow, unless a real 4f level lies inside it."], "structure": {"cell": {"a": 6.007, "b": 8.342, "c": 5.759}, "sites": [["Pr", "4c", 0.0555, 0.25, 0.482], ["Lu", "4a", 0, 0, 0], ["O", "4c", 0.4463, 0.25, 0.6249], ["O", "8d", 0.1967, 0.5664, 0.6943]], "relaxed_in": "r²SCAN", "starting_structure": "a calculated one from the Materials Project"}, "values": {"has_imaginary_modes": false, "highest_frequency_cm-1": 639, "optical_frequencies_at_gamma_cm-1": [69, 78, 88, 90, 106, 107, 110, 111, 116, 116, 117, 125, 133, 143, 145, 156, 157, 162, 165, 182, 188, 200, 202, 212, 227, 229, 243, 262, 268, 271, 290, 309, 326, 330, 334, 357, 372, 375, 397, 412, 416, 419, 427, 439, 448, 457, 461, 474, 478, 479, 502, 502, 505, 511, 581, 637, 639], "frequencies_at_zone_boundary_cm-1": {"q = (1/2, 0, 1/2)": [32, 32, 66, 66, 91, 91, 96, 96, 98, 98, 106, 106, 118, 118, 124, 124, 154, 154, 160, 160, 163, 163, 196, 196, 199, 199, 211, 211, 243, 243, 282, 282, 298, 298, 306, 306, 347, 347, 376, 376, 377, 377, 394, 394, 430, 430, 456, 456, 459, 459, 482, 482, 493, 493, 505, 505, 618, 618, 620, 620], "q = (0, 1/2, 0)": [56, 56, 60, 60, 66, 66, 97, 97, 103, 103, 118, 118, 121, 121, 132, 132, 136, 136, 159, 159, 181, 181, 183, 183, 211, 211, 212, 212, 243, 243, 270, 270, 270, 270, 317, 317, 349, 349, 368, 368, 404, 404, 412, 412, 452, 452, 454, 454, 465, 465, 475, 475, 496, 496, 508, 508, 570, 570, 638, 638], "q = (1/2, 1/2, 0)": [56, 56, 56, 56, 84, 84, 84, 84, 102, 102, 102, 102, 152, 152, 152, 152, 158, 158, 158, 158, 168, 168, 168, 168, 197, 197, 197, 197, 255, 255, 255, 255, 300, 300, 300, 300, 373, 373, 373, 373, 391, 391, 391, 391, 456, 456, 456, 456, 481, 481, 481, 481, 495, 495, 495, 495, 614, 614, 614, 614], "q = (0, 0, 1/2)": [58, 58, 67, 67, 76, 76, 84, 84, 103, 103, 105, 105, 132, 132, 140, 140, 153, 153, 158, 158, 160, 160, 181, 181, 188, 188, 210, 210, 236, 236, 258, 258, 285, 285, 340, 340, 347, 347, 368, 368, 378, 378, 396, 396, 434, 434, 473, 473, 473, 473, 476, 476, 494, 494, 520, 520, 613, 613, 617, 617], "q = (1/2, 0, 0)": [64, 64, 65, 65, 84, 84, 92, 92, 103, 103, 106, 106, 123, 123, 140, 140, 144, 144, 162, 162, 174, 174, 183, 183, 191, 191, 215, 215, 242, 242, 264, 264, 297, 297, 321, 321, 345, 345, 374, 374, 381, 381, 401, 401, 441, 441, 469, 469, 473, 473, 486, 486, 491, 491, 504, 504, 611, 611, 621, 621], "q = (0, 1/2, 1/2)": [64, 64, 72, 72, 81, 81, 86, 86, 92, 92, 100, 100, 134, 134, 137, 137, 153, 153, 157, 157, 172, 172, 173, 173, 190, 190, 214, 214, 229, 229, 257, 257, 289, 289, 325, 325, 355, 355, 359, 359, 396, 396, 397, 397, 450, 450, 463, 463, 474, 474, 477, 477, 491, 491, 519, 519, 612, 612, 615, 615], "q = (1/2, 1/2, 1/2)": [78, 78, 78, 78, 82, 82, 82, 82, 103, 103, 103, 103, 117, 117, 117, 117, 152, 152, 152, 152, 183, 183, 183, 183, 204, 204, 204, 204, 264, 264, 264, 264, 297, 297, 297, 297, 373, 373, 373, 373, 380, 380, 380, 380, 452, 452, 452, 452, 468, 468, 468, 468, 496, 496, 496, 496, 619, 619, 619, 619]}, "dispersion_cm-1": {"(ζ, 0, 0)": {"ζ = 0": [0, 0, 0, 69, 81, 89, 90, 106, 107, 110, 111, 116, 116, 117, 125, 133, 143, 154, 156, 157, 162, 165, 182, 188, 200, 202, 216, 227, 229, 260, 268, 271, 290, 309, 326, 330, 333, 334, 357, 372, 397, 412, 416, 419, 419, 427, 439, 448, 457, 474, 475, 478, 502, 502, 505, 511, 581, 609, 637, 639], "ζ = 1/4*": [39, 43, 74, 76, 77, 83, 92, 94, 99, 104, 112, 112, 113, 121, 127, 135, 140, 148, 162, 164, 166, 173, 180, 182, 205, 213, 216, 217, 217, 260, 265, 273, 285, 305, 326, 327, 332, 342, 367, 371, 381, 393, 407, 417, 432, 442, 449, 457, 465, 475, 479, 482, 495, 499, 506, 508, 588, 612, 632, 632], "ζ = 1/2": [64, 64, 65, 65, 84, 84, 92, 92, 103, 103, 106, 106, 123, 123, 140, 140, 144, 144, 162, 162, 174, 174, 183, 183, 191, 191, 215, 215, 242, 242, 264, 264, 297, 297, 321, 321, 345, 345, 374, 374, 381, 381, 401, 401, 441, 441, 469, 469, 473, 473, 486, 486, 491, 491, 504, 504, 611, 611, 621, 621]}, "(0, ζ, 0)": {"ζ = 0": [0, 0, 0, 69, 79, 90, 99, 106, 107, 110, 111, 116, 117, 125, 130, 133, 143, 145, 156, 157, 162, 181, 182, 188, 202, 212, 227, 229, 237, 243, 262, 268, 271, 290, 309, 326, 334, 357, 372, 375, 397, 412, 416, 419, 421, 427, 447, 457, 461, 474, 478, 479, 502, 502, 505, 511, 560, 581, 637, 639], "ζ = 1/4*": [29, 32, 48, 68, 70, 85, 93, 96, 107, 110, 112, 114, 122, 127, 129, 138, 140, 148, 150, 150, 170, 181, 186, 194, 196, 211, 220, 224, 240, 244, 262, 269, 271, 284, 311, 326, 336, 356, 365, 382, 388, 413, 414, 415, 427, 445, 450, 459, 464, 471, 476, 476, 499, 500, 506, 510, 563, 578, 637, 639], "ζ = 1/2": [56, 56, 60, 60, 66, 66, 97, 97, 103, 103, 118, 118, 121, 121, 132, 132, 136, 136, 159, 159, 181, 181, 183, 183, 211, 211, 212, 212, 243, 243, 270, 270, 270, 270, 317, 317, 349, 349, 368, 368, 404, 404, 412, 412, 452, 452, 454, 454, 465, 465, 475, 475, 496, 496, 508, 508, 570, 570, 638, 638]}, "(0, 0, ζ)": {"ζ = 0": [0, 0, 0, 69, 79, 89, 91, 106, 107, 110, 111, 116, 116, 117, 125, 143, 145, 146, 157, 160, 162, 165, 182, 188, 200, 212, 221, 227, 243, 262, 268, 271, 272, 290, 311, 326, 330, 334, 372, 375, 397, 412, 416, 419, 427, 439, 448, 457, 461, 474, 478, 479, 480, 502, 505, 511, 581, 599, 637, 639], "ζ = 1/4*": [40, 40, 72, 78, 82, 82, 87, 90, 94, 96, 107, 108, 115, 118, 131, 145, 147, 155, 155, 162, 162, 167, 186, 194, 204, 205, 207, 219, 220, 257, 258, 263, 275, 292, 328, 336, 337, 344, 362, 376, 379, 396, 405, 410, 421, 438, 455, 464, 472, 476, 477, 489, 492, 497, 509, 511, 593, 602, 629, 634], "ζ = 1/2": [58, 58, 67, 67, 76, 76, 84, 84, 103, 103, 105, 105, 132, 132, 140, 140, 153, 153, 158, 158, 160, 160, 181, 181, 188, 188, 210, 210, 236, 236, 258, 258, 285, 285, 340, 340, 347, 347, 368, 368, 378, 378, 396, 396, 434, 434, 473, 473, 473, 473, 476, 476, 494, 494, 520, 520, 613, 613, 617, 617]}}, "density_of_states": {"bin_width_cm-1": 40, "percent_of_modes": [0, 8, 13, 11, 10, 6, 6, 5, 4, 9, 3, 10, 8, 0, 1, 6]}, "mean_frequency_cm-1": 285, "mean_frequency_by_element_cm-1": {"Pr": 135, "Lu": 143, "O": 382}, "debye_temperature_of_the_mean_frequency_K": 546, "widest_gap_cm-1": 40, "branch_groups": [{"branches": 56, "range_cm-1": [0, 520], "kinetic_energy_percent": {"O": 57, "Lu": 21, "Pr": 21}}, {"branches": 4, "range_cm-1": [560, 639], "kinetic_energy_percent": {"O": 97}}], "zero_point_energy_meV_per_atom": 52.9, "vibrational_free_energy_meV_per_atom": {"50 K": 53, "100 K": 50, "200 K": 37, "298 K": 16, "600 K": -88, "1000 K": -283}, "vibrational_entropy_J_per_K_mol_atoms": {"50 K": 2.3, "100 K": 7.4, "200 K": 17.0, "298 K": 24.7, "600 K": 40.4, "1000 K": 52.7}, "isochoric_heat_capacity_J_per_K_mol_atoms": {"50 K": 4.7, "100 K": 10.4, "200 K": 17.4, "298 K": 20.7, "600 K": 23.7, "1000 K": 24.5}, "isochoric_specific_heat_at_298_K_J_per_g_K": 0.285, "mean_on_site_force_constant_N_per_m": {"Pr": 201, "Lu": 263, "O": 156}, "rms_displacement_along_one_axis_at_298_K_Å": {"Pr": 0.076, "Lu": 0.063, "O": 0.092}, "rms_displacement_along_one_axis_at_0_K_Å": {"Pr": 0.034, "Lu": 0.029, "O": 0.059}, "rms_displacement_by_axis_at_298_K_Å": {"Pr": {"a": 0.068, "b": 0.083, "c": 0.075}, "Lu": {"a": 0.062, "b": 0.064, "c": 0.064}, "O": {"a": 0.086, "b": 0.1, "c": 0.088}}}, "ground_state": {"method": "r²SCAN", "program": "our DFT code", "energy_above_hull_meV_per_atom": 0, "magnetic_order_without_4f_moments": "none"}, "notes_on_the_results": {"notes": ["The optical frequencies at Γ are without the shift of the longitudinal modes, which takes none above the highest.", "The zone's boundary is listed only where a wave doubles the cell. The softest mode there has 54% of its kinetic energy on Pr, 24% on Lu and 22% on O, and moves the atoms mostly along b. O moves furthest."]}, "run_times": {"this_property": ["Our DFT code, r²SCAN single point, 21 runs (20 atoms, 32 k-points): 16 to 32 s each on 4 vCPUs (AMD EPYC), summing to 9.2 min.", "Our DFT code, r²SCAN single point, 60 runs (40 atoms, 16 k-points): 11 to 34 s each on 16 vCPUs, summing to 19 min.", "Our DFT code, r²SCAN DFPT permittivity and Born charges with their ground state (20 atoms, 36 k-points, 144-point k-mesh for the field's response in a reduced basis): 3.0 min on 16 vCPUs (AMD EPYC).", "phonopy, phonon spectrum and thermal properties from given force constants (20 atoms): 4 s on 4 vCPUs (AMD EPYC).", "phonopy, phonon density of states from given force constants (20 atoms): 3 s on 4 vCPUs (AMD EPYC).", "phonopy, phonon dispersion from given force constants (20 atoms): 2 s on 4 vCPUs (AMD EPYC).", "Together these used 6.4 vCPU-hours."]}}